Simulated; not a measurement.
{"formula": "CuBeGaSe3", "space_group": "Cm", "property": "point defect", "of": {"defect": "Ga vacancy"}, "method": {"name": "r²SCAN supercell at one k-point, searched from several starting structures in PBEsol, corrected for its size, and set against HSE06's band edges", "program": "VASP 6.6.1, with our DFT code for the band edges and the permittivity, and pydefect 0.10.1 for the correction", "known_error": "This sort of defect wasn't checked systematically, but donors' levels deeper than 0.1 eV were 0.4 eV from measured ones on average, and anion vacancies' 0.6 eV, and localised holes were up to 0.8 eV too deep; formation energies were 0.5 eV off for Schottky and Frenkel pairs, nearly all in halides, and a like calculation of neutral oxygen vacancies was 0.8 eV off."}, "notes": ["Charges from +1 to −3 were calculated, in a supercell of 54 atoms whose images lie 11.5 Å apart. There, at one mean-value k-point, away from Γ, VASP relaxed 26 defect structures with PBEsol, and then, with r²SCAN, the best at each charge that the defect held. A relaxation stops, often at its first step in the second functional, once it is predicted to gain under 4 meV more in the first or 8 meV in the second, and that gain is counted. One that runs out of steps may have up to 50 meV left. The size correction (after Kumagai and Oba) uses a static permittivity of 9.7 to 10.3 by axis.", "At a charge of −1 or above, the vacancy's holes can bond the anions around it in many ways. So further starting structures brought those anions together, or moved one towards the empty site. The most promising new structures, if any, were also relaxed in r²SCAN, and count where it finds them clearly lower. A still lower one isn't ruled out.", "The remaining notes are on the crystal's structure and ground state.", "r²SCAN puts Cu's and Ag's filled d levels too high, so such a compound's gap is typically 0.6 to 1.1 eV too narrow, and can close."], "caution": "Some of these results are doubtful; see the notes after them.", "structure": {"cell": {"a": 12.736, "b": 3.841, "c": 5.482, "beta": 115.42}, "sites": [["Cu", "2a", 0, 0, 0], ["Be", "2a", 0.3395, 0, 0.3417], ["Ga", "2a", 0.6694, 0, 0.6829], ["Se", "2a", 0.1771, 0, 0.4139], ["Se", "2a", 0.4933, 0, 0.7338], ["Se", "2a", 0.8373, 0, 0.1153]], "relaxed_in": "r²SCAN", "starting_structure": "a calculated one, made by putting other elements into a structure from the Materials Project or the Crystallography Open Database and relaxing it with the learned potential PET-OMat"}, "values": {"host_band_gap_eV": 1.79, "stable_charges": [-1, -2, -3], "further_charges_may_be_stable": true, "transition_levels": [{"charges": "-1/-2", "above_valence_band_eV": null, "below_conduction_band_eV": null}, {"charges": "-2/-3", "above_valence_band_eV": 1.24, "below_conduction_band_eV": 0.55, "kind": "hole localised at the defect"}], "formation_energy_with_fermi_level_at_valence_band_top_eV": {"-1": null, "-2": 2.12, "-3": 3.36}, "formation_energy_with_fermi_level_in_mid_gap_eV": 0.33, "growth_for_these_energies": {"favours_the_defect": "most", "chemical_potentials_from_elements_at_0_K_eV": {"Ga": -1.82}, "in_equilibrium_with": ["the phases into which the crystal would decompose, in its place", "elemental Se", "solid CuGaSe₂ from the Materials Project", "solid Cu₂GaSe₃ from OQMD"]}, "opposite_growth": {"chemical_potentials_from_elements_at_0_K_eV": {"Ga": -0.47}, "in_equilibrium_with": ["the phases into which the crystal would decompose, in its place", "elemental Cu", "solid CuGaSe₂ from the Materials Project", "solid GaSe from the Materials Project"], "adds_to_formation_energy_eV": 1.35}, "unpaired_electrons": {"-2": 1, "-3": 0}}, "ground_state": {"method": "r²SCAN", "program": "our DFT code", "energy_above_hull_meV_per_atom": 27, "magnetic_order": "none"}, "notes_on_the_results": {"notes": ["Aligned by the mean electrostatic potential, HSE06's valence-band top lies 0.58 eV below r²SCAN's, and its conduction-band bottom 0.18 eV above r²SCAN's, whose gap is 1.03 eV with the supercell's settings. Unless it is said below, a deep level stays put while those edges move, so its depth changes by that edge's shift.", "The level (−1/−2) isn't given: a further hole may well be held like the one before it, but this method can't show how deeply. At the level (−2/−3) the hole is localised on and around one Cu (one with 4 Se neighbours). Its energy is taken from the orbital that it empties, in the distorted cell with that orbital filled, since r²SCAN would spread it out, and moves with the valence-band top from r²SCAN to HSE06. In our tests holes that spread this far over their neighbours came out 0.2 to 0.3 eV too deep in a cell of the usual size. It isn't known whether the defect can turn positive.", "At a charge of −3, its 4 nearest Se (at first 2.38 to 2.45 Å away) move about 0.15 Å inwards. At a charge of −2 the defect has the localised hole. 25% of its orbital is on one Cu, with 22% on one Se and 20% on another Cu nearby. The first Cu's 4 bonds to Se, of 2.35 to 2.44 Å, change by between −0.02 and +0.02 Å.", "These energies put the crystal 27 meV per atom above its competing phases of other formulas, which is within the functional's error, so it is taken as level with them, which narrows the chemical potentials' range or fixes them.", "The following capture's numbers are only for information, and aren't settled, since the carrier is loosely trapped, and in GaN such a one's emission came out 0.8 eV too low. At a charge of −2 the defect can capture an electron from the conduction-band bottom, which frees 0.55 eV. The atoms then move, by 1.6 amu^½ Å in mass-weighted distance, and give 0.16 eV to phonons, so the emission peaks at 0.40 eV. Of that relaxation, 0.07 eV is the correction for the cell's size, mostly for the ions' polarisation beyond it. The motion and its forces are only those within the cell. By the forces that set off that motion, the phonons' mean energy is 44 meV, and so the Huang–Rhys factor is 3.6. That makes the band 0.20 eV wide at half its height in the cold, and 0.24 eV at 300 K. The two states' parabolas cross 0.25 eV up, which is the classical barrier to capture without light. Any error in HSE06's gap passes into these energies.", "These further numbers aren't settled. A state at a charge of −1 isn't counted, since this method can't put a further, loosely held hole on the same footing as the trapped first one. If it is counted, then by r²SCAN's own states, at +1, 0, −1, −2 and −3, without the trapped one, (0/−1) lies 1.04 eV inside the valence band, and (−1/−2) lies 0.21 eV above the valence-band top. A carrier in a wide orbital is counted from its band edge there, and moves with it from r²SCAN to HSE06. The energy of so spread a hole depends on the cell. At its one k-point, the perfect crystal's highest filled level lies 0.23 eV below the valence-band top.", "With the Fermi level at the conduction-band bottom, Be on Ga's site and a distant vacancy of Be together cost 1.5 eV less, so there this vacancy may turn into such a pair. With the Fermi level at the conduction-band bottom, Cu on Ga's site and a distant vacancy of Cu together cost 1.3 eV less, so there this vacancy may turn into such a pair. Whether a charge more positive than −1 is stable isn't known, since that turns on an energy that this method can't give.", "These numbers aren't settled, and are only for information. With the Fermi level at the valence-band top, the formation energy came out at 2.77 eV at a charge of +1, 1.75 eV or less at 0 and 1.87 eV or less at −1. A bound isn't a run's energy, but that of the next charge with a weakly bound carrier added.", "With the Fermi level less than 0.73 eV below the conduction-band bottom its energy is below zero, so it would form until it had pushed the Fermi level back.", "The size correction reaches 2.3 eV, so the energy at a charge of −3 is less sure."]}, "run_times": {"this_property": ["Our DFT code, r²SCAN single point (6 atoms, 72 k-points): 5 s on 4 vCPUs (AMD EPYC 9R45).", "Our DFT code, HSE06 single point with band energies (6 atoms, 135 k-points, bands at 4 k-points): 91 s on 16 vCPUs (AMD EPYC).", "Our DFT code, r²SCAN single point with band energies (6 atoms, 144 k-points, bands at 4 k-points): 9 s on 4 vCPUs (AMD EPYC).", "Our DFT code, r²SCAN DFPT Γ-point phonons, permittivity and Born charges with their ground state (6 atoms, 192 k-points, 1,296-point k-mesh for the density and further k-points of its own for the field's response): 2.0 min on 16 vCPUs (AMD EPYC).", "pydefect, finite-size charge corrections, 33 runs: 1 to 2 s each on 4 vCPUs (AMD EPYC), summing to 65 s.", "Its runs, timed or not, include those on the perfect crystal, and any on an element, but not those behind its hull of competing phases."]}}